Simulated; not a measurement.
{"material": "amorphous Fe₈₂B₁₂Ta₆", "nominal_atomic_percent": {"B": 12.0, "Fe": 82.0, "Ta": 6.0}, "how_its_cells_were_made": "The learned potential PET-OMat-S 1.0 cooled 4 melts of about 100 atoms (starting temperature 2500 to 2700 K) at 69 to 74 K/ps, with its pressure corrected to DFT's, to 45% of their starting temperature, and then to 300 K in a few ps. VASP, in r²SCAN at one k-point, with collinear spin from a ferromagnetic start, then relaxed each glass's atoms and volume at 0 K. So fast a quench leaves more disorder than a real glass has, and the composition may really crystallise or unmix.", "cell": "Number 3 of 4. One cell's values scatter about the glass's.", "atoms_in_the_cell": {"B": 12, "Fe": 82, "Ta": 6}, "structure": {"method": "A learned potential's quench, relaxed in r²SCAN by VASP.", "cubic_cell_side_angstrom": 10.489, "positions_angstrom": {"B": [[2.66, 3.76, 3.65], [7.95, 0.97, 2.24], [4.87, 9.5, 0.98], [4.08, 1.09, 3.23], [7.78, 8.07, 0.29], [10.1, 4.52, 6.22], [1.91, 2.15, 6.82], [9.91, 7.68, 3.54], [6.78, 6.98, 5.34], [5.99, 5.6, 10.34], [8.8, 7.37, 7.61], [7.7, 4.98, 2.76]], "Fe": [[8.84, 3.58, 1.49], [5.56, 0.46, 7.59], [5.59, 1.97, 9.44], [1.2, 4.71, 4.63], [0.02, 6.01, 7.85], [8.42, 2.92, 6.61], [4.25, 8.92, 7.98], [1.71, 4.13, 6.9], [0.51, 0.79, 4.05], [0.11, 2.54, 5.75], [9.73, 5.14, 10.18], [5.5, 5.46, 2.09], [8.26, 5.67, 6.47], [4.06, 4.14, 5.65], [6.19, 5.22, 4.39], [0.83, 3.42, 0.68], [5.73, 3.64, 0.66], [6.92, 3.07, 2.67], [9.46, 7.66, 1.52], [5.44, 7.38, 3.57], [2.73, 10.41, 4.37], [0.16, 8.48, 7.27], [9.99, 5.46, 2.48], [3.53, 8.43, 10.27], [3.29, 0.54, 7.0], [7.11, 0.71, 5.83], [1.22, 0.81, 0.29], [10.21, 0.28, 8.51], [3.72, 0.44, 9.6], [2.09, 7.29, 8.63], [10.03, 1.37, 1.91], [10.15, 3.66, 8.22], [6.07, 2.82, 7.24], [8.89, 4.26, 4.41], [3.05, 10.37, 1.53], [8.35, 9.31, 8.09], [7.45, 6.71, 9.08], [6.54, 8.07, 7.13], [9.61, 2.17, 10.02], [2.68, 4.63, 1.82], [8.73, 1.88, 4.08], [1.31, 6.76, 3.27], [3.83, 5.79, 0.06], [9.35, 0.18, 6.09], [7.79, 5.9, 0.9], [6.74, 9.06, 4.58], [6.87, 9.44, 1.85], [3.72, 2.72, 7.83], [2.47, 2.23, 4.92], [2.35, 2.0, 2.36], [1.97, 6.54, 5.9], [1.11, 0.32, 6.38], [6.6, 3.06, 5.0], [9.62, 7.67, 9.55], [6.31, 0.88, 3.51], [1.03, 8.92, 10.4], [0.4, 3.14, 3.19], [5.14, 1.17, 1.31], [1.92, 9.83, 8.54], [10.16, 6.42, 5.18], [7.86, 1.19, 8.44], [4.57, 3.16, 3.2], [7.92, 6.88, 3.56], [3.42, 7.32, 1.94], [0.61, 8.83, 4.92], [3.35, 2.78, 0.09], [4.59, 6.95, 5.88], [2.53, 8.75, 6.42], [5.08, 6.93, 8.85], [7.39, 1.64, 0.46], [8.65, 8.14, 5.67], [1.55, 1.97, 8.76], [3.61, 5.67, 3.85], [3.43, 5.62, 7.62], [4.92, 4.37, 8.99], [5.76, 7.51, 0.82], [3.07, 8.08, 4.19], [4.76, 9.49, 5.61], [4.74, 9.57, 3.04], [6.01, 5.33, 6.98], [4.76, 1.52, 5.32], [1.98, 4.54, 9.31]], "Ta": [[6.26, 9.59, 9.65], [7.59, 3.89, 9.24], [9.05, 10.07, 0.37], [8.87, 9.78, 3.53], [0.98, 9.19, 2.38], [1.23, 6.45, 0.55]]}}, "density": {"method": "The volume that VASP's r²SCAN gave after the learned potential's quench.", "known_error": "Against 31 measured amorphous metals it was 3% high on average, and its root-mean-square error in a change was 9%.", "g_per_cm3": 8.34}}